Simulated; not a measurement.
{"formula": "Bi2SeCl2", "space_group": "C2/m", "property": "spin–orbit splittings at the band edges", "method": {"name": "r²SCAN with spin–orbit coupling", "program": "dft", "known_error": "In our tests on 11 semiconductors with no atom heavier than tellurium, r²SCAN's split-off energies were typically 5% under the measured ones (in Carrier and Wei, arXiv:cond-mat/0403409), while its gaps are usually too narrow, and its spin splittings have had only one test against measurement (Sakano et al., arXiv:1205.3005)."}, "notes": ["The bands, and so the gap, were made self-consistent with spin–orbit coupling, with no atom moved.", "The remaining notes are on the crystal's structure and ground state.", "Without spin–orbit coupling, the gap in r²SCAN+rVV10 of a compound of Pb, Bi or Po can be far wider than the real one, as it is in PbTe and Bi₂Te₃.", "With spin–orbit coupling a gap in r²SCAN+rVV10 is usually too narrow, so it needn't be nearer the real one than the gap without."], "values": {"r²SCAN_gap_without_the_coupling_eV": 0.9, "r²SCAN_gap_with_the_coupling_eV": 0.0}, "structure": {"cell": {"a": 17.085, "b": 4.255, "c": 8.63, "beta": 104.65}, "sites": [["Bi", "4i", 0.1264, 0, 0.4564], ["Bi", "4i", 0.3165, 0, 0.0555], ["Se", "4i", 0.2822, 0, 0.3553], ["Cl", "4i", 0.0499, 0, 0.6982], ["Cl", "4i", 0.3958, 0, 0.7817]], "relaxed_in": "r²SCAN+rVV10", "starting_structure": "a calculated one from the Alexandria database"}, "ground_state": {"method": "r²SCAN+rVV10", "program": "dft", "energy_above_hull_meV_per_atom": 47, "magnetic_order": "none"}, "notes_on_the_results": {"notes": ["With the coupling any gap is under 0.05 eV in this functional, so there are no band edges to tell of.", "HSE06 with the coupling keeps a gap, of 0.05 eV.", "The remaining notes are on the crystal's structure and ground state.", "Spin–orbit coupling takes the ground state's density of states at the Fermi level from 0.00 to 0.02 per eV per atom."]}, "run_times": {"this_property": ["r²SCAN single point, 2 runs (10 atoms): 14 s (36 k-points) and 27 s (135 k-points) on 4 vCPUs (Intel Xeon).", "r²SCAN single point with band energies (10 atoms, 36 k-points, bands at 66 k-points): 12 s on 16 vCPUs (Intel Xeon).", "r²SCAN single point with band energies (10 atoms, 36 k-points, bands at 25 k-points): 15 s on 4 vCPUs (Intel Xeon).", "r²SCAN+SOC single point with band energies (10 atoms, 36 k-points, with a search for the band edges over many further k-points): 19 s on 16 vCPUs (Intel Xeon).", "Together these used 12 vCPU-minutes."]}}